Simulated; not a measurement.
{"formula": "ScGa3N4", "space_group": "Cm", "property": "band gap under pressure", "method": {"name": "r²SCAN, from cells of slightly less and more volume with the shape and atoms relaxed, at 0 K", "program": "dft", "known_error": "In our tests of r²SCAN on nine mostly stiff crystals without moments, the gap's dE/d ln V was on average 1.0 eV from the measured one and its dE/dP 7 meV per GPa, though a soft crystal's error per GPa can be many times that."}, "notes": ["The remaining notes are on the crystal's structure and ground state.", "The gap in r²SCAN is typically 20 to 30% too narrow, by our tests."], "values": {"gap_slope_with_pressure_meV_per_GPa": 35.2, "gap_slope_with_log_volume_eV": -6.25, "least_direct_gap_slope_with_log_volume_eV": -6.84, "hydrostatic_bulk_modulus_GPa": 178}, "structure": {"cell": {"a": 11.922, "b": 3.263, "c": 5.664, "beta": 118.33}, "sites": [["Sc", "2a", 0, 0, 0], ["Ga", "2a", 0.2433, 0, 0.9038], ["Ga", "2a", 0.4974, 0, 0.4916], ["Ga", "2a", 0.7493, 0, 0.4161], ["N", "2a", 0.057, 0, 0.7067], ["N", "2a", 0.3067, 0, 0.3015], ["N", "2a", 0.5645, 0, 0.242], ["N", "2a", 0.8014, 0, 0.8011]], "relaxed_in": "r²SCAN", "starting_structure": "an ordered model of a disordered alloy, made by putting other elements into a structure from the Materials Project or the Crystallography Open Database and relaxing it with the learned potential PET-OMat"}, "ground_state": {"method": "r²SCAN", "program": "dft", "energy_above_hull_meV_per_atom": 135, "band_gap_eV": 2.58, "magnetic_order": "none"}, "notes_on_the_results": {"notes": ["With 2% less and more volume (steps of 0.02 in ln V), and the shape and atoms relaxed, the pressure changes by +3.71 and −3.41 GPa, which is a bulk modulus of 178 GPa. Each 1% of volume changes a by 0.35%, b by 0.33% and c by 0.31%, and the angles too.", "The r²SCAN gap changes by +125 meV when squeezed and by −125 meV when stretched, so dE/d ln V is −6.25 eV and dE/dP is 35.2 meV per GPa.", "The least direct gap changes by +137 meV when squeezed and by −137 meV when stretched, so its dE/d ln V is −6.84 eV and its dE/dP is 38.5 meV per GPa."]}, "run_times": {"this_property": ["r²SCAN relaxation in a fixed cell, 7 runs (8 atoms, 384 k-points): from 8 s (2 steps) to 14 s (5 steps) on 16 vCPUs (AMD EPYC), summing to 76 s.", "r²SCAN single point with band energies, 3 runs (8 atoms, 96 k-points, bands at 85 k-points): 9 s each on 4 vCPUs (AMD EPYC), summing to 27 s.", "Together these used 22 vCPU-minutes."]}}